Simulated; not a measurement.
{"formula": "AgSnO(AsO4)", "space_group": "C2/c", "property": "core-level binding energy in X-ray photoemission", "of": {"line": "Sn 3d5/2"}, "method": {"name": "HSE06 without the valence electrons' spin–orbit coupling, with a core electron taken out of one atom in a supercell of 96 atoms, and the valence electrons relaxed (ΔSCF)", "program": "dft", "known_error": "In our tests without moments, this calculation in HSE06 put 15 measured lines of elements past Ti too low by 0.4 to 2.8 eV, so only differences between one element's crystals should be set against measurements."}, "notes": ["The hole leaves the supercell charged. The DFT code adds 0.47 eV for its periodic images, with the electrons' permittivity of 3.8 to 4.0 that it gives in r²SCAN.", "Counted from the valence band's top, an energy tells as much of that top as of the atom's charge, and a spectrum that is counted from the Fermi level would lie higher.", "The energies are the calculation's own, with no measured line to set their scale. In the supercell, the DFT code's search for a lower state of the electrons was off. Satellites, vibrations and surfaces are left out.", "The remaining notes are on the crystal's structure and ground state.", "r²SCAN puts Cu's and Ag's filled d levels too high, so such a compound's gap is typically 0.8 to 1.5 eV too narrow, and can close."], "structure": {"cell": {"a": 6.998, "b": 9.05, "c": 7.32, "beta": 114.95}, "sites": [["Ag", "4e", 0, 0.3321, 0.25], ["Sn", "4a", 0, 0, 0], ["As", "4e", 0, 0.6819, 0.25], ["O", "4e", 0, 0.0788, 0.25], ["O", "8f", 0.1032, 0.2114, 0.6235], ["O", "8f", 0.1838, 0.4315, 0.9159]], "relaxed_in": "r²SCAN", "starting_structure": "a calculated one from the Alexandria database"}, "values": {"binding_energy_from_the_valence_band_top_eV": 482.28, "counted_from": "the valence band's top"}, "ground_state": {"method": "r²SCAN", "program": "dft", "energy_above_hull_meV_per_atom": 2, "magnetic_order": "none"}, "notes_on_the_results": {"notes": ["The same calculation in plain r²SCAN gives 485.61 eV. Part of that difference is the core's own, and alike in all of the element's crystals."]}, "run_times": {"this_property": ["HSE06 single point (16 atoms, 84 k-points): 34 s on 16 vCPUs (AMD EPYC).", "r²SCAN DFPT permittivity and Born charges with their ground state (16 atoms, 180 k-points, further k-points of its own for the field's response): 78 s on 16 vCPUs (AMD EPYC).", "pydefect, image-charge correction: 2 s on 4 vCPUs (AMD EPYC).", "HSE06 ΔSCF core-level binding energy from a ground state and a spin-polarised core-hole run (96 atoms, 12 k-points): 94 min on 32 vCPUs (Intel Xeon).", "r²SCAN single point (16 atoms, 72 k-points): 24 s on 4 vCPUs (AMD EPYC).", "r²SCAN ΔSCF core-level binding energy from a ground state and a spin-polarised core-hole run (96 atoms, 12 k-points): 1.9 min on 16 vCPUs (AMD EPYC).", "Together these used 51 vCPU-hours."]}}